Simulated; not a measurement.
{"formula": "Sc2CoP", "space_group": "Amm2", "property": "magnetic ground state among collinear orders", "method": {"name": "r²SCAN", "program": "dft", "known_error": "On metals of V to Ni other than oxides and halides in our tests, it told rightly whether a magnet has a net moment or is an antiferromagnet in 82 of 96, made strong magnets' net moments 14% too large on average, and gave moments to 13 of 22 that have no magnetic order. Its competing phases and elements may have used any of our builds. Put on one zero, their energies agreed within 0.13 meV per atom in nine of ten, but about one magnetic run in fifty ended in another state."}, "notes": ["The moments are spins alone, and a site's is that within a sphere whose radius is about 0.4 of its atom's shortest bond.", "A label such as Sc2 counts that element's sites, in the structure's order.", "r²SCAN puts the magnetic metals Cr, Fe and Co too low in energy beside many of their compounds, so one that has been made can seem unstable, most of all where that element is among its competing phases.", "Plain r²SCAN's moments in the antiferromagnetic metals that we tested were about right where the measured ones are large, but 1 to 2 μB too high where those are about 2 μB or less. Plain r²SCAN also gives moments, small or large, to many metals that have no magnetic order."], "caution": "Some of these results are doubtful; see the notes after them.", "values": {"magnetic_order": "antiferromagnetic", "kind_of_order_is_decided_in_this_method": true, "net_moment_μB_per_formula_unit": 0.0, "site_moments_μB": {"Sc2": [0.19, -0.19], "Co": [1.21, -1.21]}, "list_of_orders": [{"order": "the ground state's order (spins opposed in none of the Co–Co pairs at 3.59 Å, none at 3.80 Å and half at 5.22 Å)", "energy_meV_per_magnetic_atom": -15.4}, {"order": "parallel spins", "energy_meV_per_magnetic_atom": 0}, {"order": "spins opposed in none of the Co–Co pairs at 3.59 Å, all at 3.80 Å and half at 5.22 Å", "energy_meV_per_magnetic_atom": 19.6}, {"order": "spins opposed in none of the Co–Co pairs at 3.59 Å, all at 3.80 Å and all at 5.22 Å", "energy_meV_per_magnetic_atom": 19.6}, {"order": "spins opposed in all of the Co–Co pairs at 3.59 Å, none at 3.80 Å and 3/4 at 5.22 Å", "energy_meV_per_magnetic_atom": 66}]}, "structure": {"cell": {"a": 3.794, "b": 3.593, "c": 9.815}, "sites": [["Sc", "2a", 0, 0, 0], ["Sc", "2b", 0.5, 0, 0.2828], ["Co", "2a", 0, 0, 0.7156], ["P", "2b", 0.5, 0, 0.5693]], "relaxed_in": "r²SCAN", "starting_structure": "a calculated one from the Alexandria database"}, "ground_state": {"method": "r²SCAN", "program": "dft", "energy_above_hull_meV_per_atom": 36}, "notes_on_the_results": {"notes": ["By their coarse meshes of k-points, the list's energies can be several meV off.", "Spins are parallel out to 3.79 Å, and opposed in half of the Co–Co pairs at 5.23 Å and in all at 6.46 Å. The spins form alternating (001) layers, 4.9 Å apart.", "This is the lowest state found from seven collinear starts. The list's distances and energies, per Co, are from rougher runs with fewer k-points, on the structure relaxed from parallel spins. With the two compared states relaxed and with the full k-points, this state lies 15.8 meV per Co below parallel spins. The list leaves out further states, from +82 up."]}}